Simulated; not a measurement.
{"formula": "Ca2CoSi2O7", "space_group": "P-42_1m", "property": "thermal expansion", "method": {"name": "harmonic phonons by finite displacements in r²SCAN+U", "program": "Our DFT code for the forces and phonopy 4.13 for the interpolation, with our own scripts for the force constants and sums", "known_error": "In our tests of r²SCAN, 11 of 136 crystals with a measured structure had an imaginary mode, and in 7 crystals whose lowest mode was at 20i to 73i cm⁻¹, VASP's lay within 9 cm⁻¹ of it."}, "notes": ["The remaining notes are on the crystal's structure and ground state.", "In our tests on oxides, the gap in r²SCAN with a U missed measured ones by 0.5 eV on average, and was about as often too wide as too narrow.", "r²SCAN+U can choose the wrong magnetic order, or give one to a crystal that really has none."], "caution": "Some of these results are doubtful; see the notes after them.", "structure": {"cell": {"a": 7.832, "c": 5.004}, "sites": [["Ca", "4e", 0.1692, 0.6692, 0.4992], ["Co", "2a", 0, 0, 0], ["Si", "4e", 0.3592, 0.8592, 0.0699], ["O", "2c", 0, 0.5, 0.8149], ["O", "4e", 0.3571, 0.8571, 0.7507], ["O", "8f", 0.0817, 0.1863, 0.7755]], "relaxed_in": "r²SCAN+U (U = 2.3 eV on Co)", "starting_structure": "a calculated one from the Materials Project"}, "values": {"mean_linear_expansion_at_300_K_1e-6_per_K": null}, "ground_state": {"method": "r²SCAN+U", "program": "our DFT code", "energy_above_hull_meV_per_atom": 15, "magnetic_order": "antiferromagnetic"}, "notes_on_the_results": {"notes": ["No expansion was calculated, since the quasi-harmonic approximation needs every phonon to be real.", "There are imaginary modes at 1 of the 9 wavevectors that were calculated. The lowest calculated mode is 29i cm⁻¹ at X. It has 58% of its kinetic energy on O and 28% on Ca. O moves furthest. So the crystal would distort at 0 K, unless zero-point motion prevents it. Heat can make such a structure stable, which harmonic phonons can't show."]}, "run_times": {"this_property": ["Our DFT code, r²SCAN+U single point, 93 runs (spin-polarised): from 35 s (24 atoms, 32 k-points) to 7.4 min (48 atoms, 16 k-points) on 4 vCPUs, summing to 3.1 h.", "Our DFT code, r²SCAN+U single point, 40 runs (96 atoms, spin-polarised): from 55 s (2×2×2 k-mesh) to 90 s (8 k-points) on 16 vCPUs (AMD EPYC), summing to 46 min.", "Our DFT code, PBEsol+U single point, 4 runs (24 atoms, spin-polarised): from 11 s (16 k-points, light settings) to 24 s (45 k-points) on 4 vCPUs (AMD EPYC), summing to 64 s.", "Our DFT code, PBEsol+U single point (24 atoms, 128 k-points, spin-polarised): 15 s on 16 vCPUs (AMD EPYC).", "Our DFT code, PBEsol+U search for the lowest filling of the orbitals, 2 runs (24 atoms, 8 k-points, spin-polarised, light settings): 8 to 14 s each on 4 vCPUs (AMD EPYC).", "Our DFT code, PBEsol+U relaxation (24 atoms, 45 k-points, spin-polarised, 6 steps): 14 s on 16 vCPUs (AMD EPYC).", "Our DFT code, PBEsol+U single point with band energies, 2 runs (24 atoms, 128 k-points, spin-polarised): 18 s (bands at 6 k-points) and 31 s (bands at 47 k-points) on 16 vCPUs (AMD EPYC).", "Our DFT code, PBEsol+U DFPT permittivity and Born charges with their ground state (24 atoms, 45 k-points, further k-points of its own for the field's response, spin-polarised): 2.4 min on 4 vCPUs (Intel Xeon 6975P-C).", "phonopy, phonon spectrum and thermal properties from given force constants (24 atoms): 5 s on 4 vCPUs (AMD EPYC).", "phonopy, phonon density of states from given force constants (24 atoms): 3 s on 4 vCPUs (AMD EPYC).", "Together these used 25 vCPU-hours."]}}